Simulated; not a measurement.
{"step": "CH2CH* → C2H2* + H*", "face": "Co(0001)", "about": "Part of a network of reactions for the thermal atomic layer deposition of Co on itself. The slab was cut from the crystal at rev-vdW-DF2's lattice (a = 2.478, c = 4.003 Å), and is 6.0 Å thick, with its lowest 50% of atoms held. It's a magnet in rev-vdW-DF2, with up to 1.7 μB on an atom, and the learned potentials that proposed its structures take no spin. In rev-vdW-DF2's tests of this slab with Cl, CO and an adatom, a finer k-mesh than the energies' moved an energy of adsorption by up to 0.02 eV (1.2%), a wider cell (where the site was the same) by 0.01 eV (0.7%), and more held layers by 0.02 eV (0.9%), where the percentages are of those energies' mean size. r²SCAN+rVV10 makes the clean slab a stronger magnet than rev-vdW-DF2 does (1.80 μB an atom against 1.67), and can stand apart on it: counted from CH₄ and H₂, it puts a C atom 0.67 eV higher, against at most 0.13 on the pure metals without spin.", "method": "Plane-wave PAW DFT in our DFT code. rev-vdW-DF2 made the structures and vibrations, from starts that learned potentials proposed, and r²SCAN+rVV10, optB88-vdW and RPBE are single points on those structures. optB88-vdW is close kin to rev-vdW-DF2, so their agreement shows little, and RPBE has no dispersion, so it binds large fragments too weakly. A star marks what is adsorbed. Each fragment is alone in its cell on a clean face, where a film that grows is crowded and rough. Energies are electronic, with no zero-point energy unless they say so. The slab is Co64, with its lowest 32 atoms held, in a cell of 0.85 nm² by 22.5 Å, with a dipole correction. Its k-mesh is 2×2 shifted for structures and 3×3 shifted for energies, which are extrapolated from a Gaussian smearing of 0.2 eV. Each energy had a search for lower electronic states. rev-vdW-DF2's also tested for a magnet, and the other methods have spin only where it found one. Wavenumbers are with the slab held still, so by the reduced mass the stretch of a bond to one of its atoms is too low, by up to about half where that atom is much the lighter. Reactants and products are each at their lowest found, and apart, from runs that aren't among those timed here. Atoms count as bonded within 1.22 times the sum of their covalent radii plus 0.1 Å, and hollows of different stacking aren't told apart.", "search": "The learned potential PET-MAD began 18 scans and 40 guesses with the bonds half made, and refined the lowest, which it also tried at 24 other places. Another learned potential climbed from 32 copies of the lowest tops. DFT tried 3 of the lowest paths, and a lower one may exist. Moves between sites and conformers are taken to be faster than the step. One calculator jumped between all these structures, which is the likely cause of any warning on its trajectory's energy.", "known_errors": ["Against 15 barriers of small molecules on Ru, Rh, Ir and NiAl, derived from measurements (three are those of functionals that match molecular beams, one of them RPBE), the mean absolute error was 0.41 eV (46% of the mean size) in rev-vdW-DF2, 0.50 (55%) in r²SCAN+rVV10, 0.35 (39%) in optB88-vdW and 0.16 (18%) in RPBE. On average rev-vdW-DF2 put the 7 from the gas 0.56 eV (77%) too low, the 5 splittings on the surface 0.29 eV (31%) too low and the 3 recombinations 0.28 eV (22%) too high. In rev-vdW-DF2, 29 differences between them of over 0.2 eV (0.87 on average) were 58% off, and 86% had the right sign. So rev-vdW-DF2 missed our pass mark (0.2 eV and 25%, with differences under 50% off and 85% right in sign). RPBE met it. Trends between faces are barely tested. No measured case had a halogen, a precursor or a large ligand, or was on Mo or a silicide.", "A random 162 steps were searched again on PET-MAD alone, about three times as hard and from another seed. In rev-vdW-DF2 its top was over 0.1 eV lower (about 14% of a typical barrier) in 24, and that much higher in 11. Only 10 of the lower ones were converged saddles that lead to the products, and those were at most 0.5 eV lower.", "As a test of the program alone, VASP made r²SCAN+rVV10 single points on the same structures for 1099 steps of smaller fragments without spin. Its barriers differed from our DFT code's by a mean 0.004 eV (0.6% of their mean size), and by at most 0.03."], "outcome": "The top is a saddle that was converged on DFT's forces, with a negative curvature along its mode. DFT relaxations from its two sides gave the structures before and after it. Those could stop at 0.05 eV/Å, so either may be a shelf and no true minimum.", "top_above_the_reactants_eV": {"rev-vdW-DF2": 0.17, "r²SCAN+rVV10": 0.04, "optB88-vdW": 0.25, "RPBE": 0.25, "range": "0.21 eV, 118% of their mean size (0.21 eV without RPBE)"}, "reaction_energy_eV": {"rev-vdW-DF2": -0.77, "r²SCAN+rVV10": -0.94, "optB88-vdW": -0.68, "RPBE": -0.64, "range": "0.30 eV, 40% of their mean size (0.26 eV without RPBE)", "signs": "agree"}, "rates": {"about": "By transition-state theory, at kT/h over the highest in free energy of the top and the two sides, with no tunnelling, diffusion or count of equivalent paths. Where two fragments meet, a constant is per site, and is to be multiplied by both coverages. The adsorbate's atoms vibrate harmonically on a rigid slab, with imaginary modes and those under 50 cm⁻¹ raised to that, which understates the entropy of what is loosely bound.", "°C": [200, 300, 400], "forward": {"rev-vdW-DF2_zero_point_change_to_the_top_eV": -0.07, "rev-vdW-DF2_prefactor_over_the_top_at_300_°C_per_s": "3.3e+12", "log10_rate_constant_per_s": {"rev-vdW-DF2": [11.5, 11.7, 11.8], "r²SCAN+rVV10": [12.9, 12.8, 12.8], "optB88-vdW": [10.6, 11.0, 11.2], "RPBE": [10.6, 10.9, 11.2], "range": [2.3, 1.9, 1.6], "range_without_RPBE": [2.3, 1.8, 1.6]}}, "backward": {"rev-vdW-DF2_zero_point_change_to_the_top_eV": 0.03, "rev-vdW-DF2_prefactor_over_the_top_at_300_°C_per_s": "8.2e+12", "log10_rate_constant_per_s": {"rev-vdW-DF2": [2.6, 4.4, 5.7], "r²SCAN+rVV10": [2.2, 4.1, 5.4], "optB88-vdW": [2.7, 4.5, 5.8], "RPBE": [3.1, 4.8, 6.0], "range": [0.9, 0.7, 0.6], "range_without_RPBE": [0.5, 0.4, 0.4]}}}, "in_rev-vdW-DF2": {"apart": {"CH2CH*": "C to 3 Co; H to 1 Co; C to 1 Co", "C2H2*": "C to 3 Co (×2)", "H*": "H to 3 Co"}, "along_the_path": {"before": {"eV_against_the_top_on_the_structures_mesh": -0.14, "parting_C3–H5_Å": 1.14, "bonded": "C to 3 Co; C to 2 Co"}, "top": {"eV_against_the_top_on_the_structures_mesh": 0.0, "parting_C3–H5_Å": 1.22, "bonded": "C to 3 Co (×2); H to 1 Co"}, "after": {"eV_against_the_top_on_the_structures_mesh": -0.81, "parting_C3–H5_Å": 2.72, "bonded": "C to 3 Co (×2); H to 3 Co"}}, "at_the_top": {"bonds_to_the_slab_Å": {"C1–Co(s)": [1.98, 1.98, 2.05], "C3–Co(s)": [2.04, 2.13, 2.3], "H5–Co(s)": [1.76]}, "own_bonds_Å": {"C1–H2": 1.1, "C1–C3": 1.44, "C3–H4": 1.1, "C3–H5": 1.22}, "bader_charge_e": -0.66, "bader_charges_e": {"C1": -0.46, "H2": 0.07, "C3": -0.32, "H4": 0.07, "H5": -0.02}, "work_function_eV": {"clean": 5.21, "with_it": 4.63}, "d_band_centre_of_the_bonded_atoms_when_clean_eV": -1.39, "moment_of_the_cell_μB": {"clean": 106.89, "with_it": 105.48}, "largest_move_of_a_slab_atom_Å": 0.13, "wavenumbers_cm-1": "165i 202 281 353 460 618 752 818 985 1053 1112 1314 1719 2952 2984", "structure_Å": "C1 0.00 0.00 1.43; H2 0.49 0.46 2.31; C3 -1.29 -0.61 1.62; H4 -1.80 -0.48 2.59; H5 -1.37 -1.81 1.40; Co(s) 0.13 -1.53 0.08; Co(s) -1.24 0.72 0.07; Co(s) 1.27 0.64 0.05; Co(s) -2.45 -1.47 0.05"}}, "run_times": ["a search for a fragment's poses with the learned potential PET-MAD (69 atoms): 123 s on 16 vCPUs (Intel Xeon).", "a search for a step's saddles with the learned potential PET-MAD (69 atoms): 1,169 s on 16 vCPUs (Intel Xeon).", "rev-vdW-DF2 search for a saddle and its ends in our DFT code, with the learned potential PET-MAD choosing the steps, 2 runs (69 atoms): 534 to 984 s each on 16 vCPUs (AMD EPYC, Intel Xeon).", "rev-vdW-DF2 relaxation of a slab in our DFT code (64 atoms): 82 s on 16 vCPUs (Intel Xeon).", "rev-vdW-DF2 single point on a slab in our DFT code, with a search for lower electronic states, 3 runs (64 to 69 atoms): 138 to 629 s each on 16 vCPUs (Intel Xeon).", "r²SCAN+rVV10 single point on a slab in our DFT code, with a search for lower electronic states, 2 runs (64 to 69 atoms): 241 to 315 s each on 16 vCPUs (AMD EPYC).", "optB88-vdW single point on a slab in our DFT code, with a search for lower electronic states, 2 runs (64 to 69 atoms): 277 to 295 s each on 16 vCPUs (Intel Xeon).", "RPBE single point on a slab in our DFT code, with a search for lower electronic states, 2 runs (64 to 69 atoms): 124 to 265 s each on 16 vCPUs (AMD EPYC, Intel Xeon).", "searches for saddles and their ends with a learned potential, and not DFT (69 atoms): 19 s on one shared H100.", "rev-vdW-DF2 force constants of an adsorbate by finite differences in our DFT code (69 atoms): 657 s on 16 vCPUs (AMD EPYC)."]}